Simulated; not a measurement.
{"formula": "Nb4V2Zn3C3", "space_group": "C2/c", "property": "electric field gradients and quadrupole couplings", "method": {"name": "r²SCAN", "program": "dft", "known_error": "In our tests on 74 crystals, 83 quadrupole couplings of various elements lay typically 10% from the measured ones, and within 25% four times in five, though small ones can be far off."}, "notes": ["The gradients are for atoms at rest. Vzz is the tensor's principal value of largest size. A coupling is the size of eQVzz/h, for the isotope's tabulated quadrupole moment Q (Stone, IAEA, INDC(NDS)-0833, 2021). A site's number counts its element's sites in the structure's order."], "caution": "Some of these results are doubtful; see the notes after them.", "values": {"sites": {"Nb1": {"Vzz_1e21_V_per_m2": 4.92, "asymmetry": 0.06, "Vzz_axis": "at 58° to its shortest bond (to C)", "isotope": "93Nb", "quadrupole_coupling_size_MHz": 38.1, "highest_NQR_line_MHz": 6.34}, "Nb2": {"Vzz_1e21_V_per_m2": 4.87, "asymmetry": 0.07, "Vzz_axis": "at 59° to its shortest bond (to C)", "isotope": "93Nb", "quadrupole_coupling_size_MHz": 37.6, "highest_NQR_line_MHz": 6.27}, "V": {"Vzz_1e21_V_per_m2": 0.85, "asymmetry": 0.17, "isotope": "51V", "quadrupole_coupling_size_MHz": 1.06, "highest_NQR_line_MHz": 0.227}, "Zn1": {"Vzz_1e21_V_per_m2": -7.63, "asymmetry": 0.68, "isotope": "67Zn", "quadrupole_coupling_size_MHz": 22.5, "highest_NQR_line_MHz": 6.28}, "Zn2": {"Vzz_1e21_V_per_m2": -7.47, "asymmetry": 0.67, "isotope": "67Zn", "quadrupole_coupling_size_MHz": 22.1, "highest_NQR_line_MHz": 6.16}, "C1": {"Vzz_1e21_V_per_m2": 0.25, "asymmetry": 0.96}, "C2": {"Vzz_1e21_V_per_m2": 0.2, "asymmetry": 0.07}}}, "structure": {"cell": {"a": 9.192, "b": 5.307, "c": 13.642, "beta": 102.98}, "sites": [["Nb", "8f", 0.1144, 0.0806, 0.0929], ["Nb", "8f", 0.2176, 0.0849, 0.4071], ["V", "8f", 0.0589, 0.4153, 0.9221], ["Zn", "4e", 0, 0.8681, 0.25], ["Zn", "8f", 0.1427, 0.4407, 0.249], ["C", "4c", 0.25, 0.25, 0], ["C", "8f", 0.0812, 0.2561, 0.5001]], "relaxed_in": "r²SCAN", "starting_structure": "a calculated one from the Open Quantum Materials Database"}, "ground_state": {"method": "r²SCAN", "program": "dft", "energy_above_hull_meV_per_atom": 74, "magnetic_order": "none"}, "notes_on_the_results": {"notes": ["By Löwdin's projections, Nb1's d orbitals hold 4.31 electrons, and dxy + dx²−y² − (dxz + dyz)/2 − dz² is −0.02, with z along the axis of Vzz; Nb2's d orbitals hold 4.31 electrons, and dxy + dx²−y² − (dxz + dyz)/2 − dz² is −0.03, with z along the axis of Vzz. These counts move charge from anions to cations, so they compare only between sites with like neighbours, and to about 0.03 electron. A positive imbalance makes Vzz more positive, but uneven p orbitals, which aren't counted, often outweigh it.", "At V, Zn1, Zn2, C1 and C2, a coarser mesh of k-points may change the gradient by up to a quarter, or by 0.04 × 10²¹ V/m² where it is small.", "Where the asymmetry is near 1, Vzz's sign and axis say little."]}, "run_times": {"this_property": ["r²SCAN single point with electric field gradients, 2 runs (24 atoms): 33 s (300 k-points) and 75 s (576 k-points) on 16 vCPUs (Intel Xeon).", "r²SCAN single point (24 atoms, 300 k-points): 63 s on 16 vCPUs (Intel Xeon).", "Together these used 46 vCPU-minutes."]}}